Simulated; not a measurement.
{"formula": "LaRhCuP2", "space_group": "I-4m2", "property": "Bader charges", "method": {"name": "r²SCAN, with Bader's analysis of the density", "program": "our DFT code", "known_error": "In our tests on over 100 crystals, our DFT code's and VASP's mean charges of an element differed by 0.01 e in the median, and by about 0.3 e at most, in perchlorates, where our DFT code's match a calculation with all the electrons."}, "notes": ["A Bader charge is not an oxidation state: in a salt it's usually smaller, and in an alloy it also counts how the atoms share the space.", "Our own script averages the atoms' charges, and gives any maximum of the density on a bond between two like atoms of a non-metal or metalloid to those atoms.", "Electrons between the atoms, as in an electride, count as an atom's unless the density has a maximum there."], "structure": {"cell": {"a": 4.078, "c": 9.99}, "sites": [["La", "2a", 0, 0, 0], ["Rh", "2c", 0, 0.5, 0.25], ["Cu", "2d", 0, 0.5, 0.75], ["P", "4e", 0, 0, 0.378]], "relaxed_in": "r²SCAN", "starting_structure": "a calculated one from the Alexandria database"}, "values": {"mean_charges_e": {"La": 1.55, "Rh": -0.41, "Cu": 0.25, "P": -0.7}, "mean_basin_volumes_Å3": {"La": 19.8, "Rh": 17.0, "Cu": 11.7, "P": 17.3}}, "ground_state": {"method": "r²SCAN", "program": "our DFT code", "energy_above_hull_meV_per_atom": 60, "magnetic_order": "none"}, "run_times": {"this_property": ["Our DFT code, r²SCAN single point with Bader charges (5 atoms, 1,125 k-points): 16 s on 4 vCPUs (AMD EPYC)."]}}